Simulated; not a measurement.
{"formula": "Sr2Cu2ZrS5", "space_group": "C2/m", "property": "phonon spectrum", "method": {"name": "harmonic phonons by finite displacements in r²SCAN", "program": "The DFT code for the forces and phonopy 4.13 for the interpolation, with our own scripts for the force constants and sums", "known_error": "In our tests of r²SCAN on insulators without moments, the highest optical frequency at Γ, without any longitudinal shift, was typically 1.3% from the measured one (91 crystals) and the entropy at 298 K 1.2% (62), with nine in ten within about 6 and 4%, but one soft polar mode was 30% too low."}, "notes": ["The force constants are from frozen waves at 6 distinct wavevectors, on a superlattice that is at least 7 Å across.", "On a superlattice under 10 Å across the displacements may be off by 5% or more, since it has few of the long waves on which they rest.", "The sums over the modes are given whether or not the crystal survives to each temperature, and leave out anharmonicity and thermal expansion.", "An instability between the calculated wavevectors could be missed, as could a weak one to a uniform strain.", "The Debye temperature is that of a Debye spectrum with the same mean frequency, and can lie far from the usual one, which rests on the sound waves.", "The dispersion's lines are in the reciprocal axes of the conventional cell, and run from Γ up to the wave that doubles the primitive cell. A point with * is interpolated, which is least sure for the lowest branches, and can make a real mode imaginary. On a superlattice under 10 Å across, a low mode with * can be off by half or more, as one was in our test of HfVGe. Without the LO–TO splitting, its longitudinal modes may be too low at ζ = 0, and any interpolated point is less sure.", "Wavevectors q are in the reciprocal axes of the conventional cell.", "The remaining notes are on the crystal's structure and ground state.", "r²SCAN puts Cu's and Ag's filled d levels too high, so such a compound's gap is typically 0.6 to 1.1 eV too narrow, and can close."], "caution": "Some of these results are doubtful; see the notes after them.", "values": {"has_imaginary_modes": false, "highest_frequency_cm-1": 341, "optical_frequencies_at_gamma_cm-1": [59, 65, 65, 76, 84, 110, 111, 112, 115, 124, 124, 129, 158, 205, 211, 214, 219, 221, 249, 261, 269, 271, 287, 288, 288, 322, 336], "frequencies_at_zone_boundary_cm-1": {"q = (0, 0, 1/2)": [45, 46, 46, 50, 64, 75, 78, 87, 98, 100, 110, 116, 117, 132, 132, 159, 204, 204, 212, 236, 249, 254, 259, 265, 286, 289, 290, 313, 316, 340], "q = (1, 0, 0)": [46, 46, 51, 56, 67, 68, 76, 85, 100, 104, 109, 114, 129, 137, 144, 155, 202, 205, 213, 218, 243, 245, 252, 268, 286, 290, 300, 310, 321, 336], "q = (1, 0, 1/2)": [48, 54, 58, 61, 65, 72, 79, 89, 97, 103, 109, 116, 124, 134, 138, 152, 200, 207, 208, 234, 241, 251, 254, 275, 288, 288, 290, 302, 314, 338], "q = (1/2, 1/2, 1/2)": [54, 65, 76, 87, 91, 96, 101, 105, 107, 114, 116, 134, 144, 161, 171, 187, 219, 221, 224, 226, 235, 250, 251, 267, 274, 278, 304, 311, 325, 334], "q = (1/2, 1/2, 0)": [58, 61, 82, 91, 93, 95, 99, 103, 109, 111, 117, 134, 139, 156, 176, 192, 209, 214, 232, 235, 241, 246, 255, 267, 271, 278, 305, 312, 321, 336]}, "dispersion_cm-1": {"(ζ, 0, 0)": {"ζ = 0": [0, 0, 0, 59, 65, 65, 76, 84, 110, 111, 112, 115, 124, 124, 129, 158, 205, 211, 214, 219, 221, 249, 261, 269, 271, 287, 288, 288, 322, 336], "ζ = 1/2*": [40, 43, 59, 59, 60, 61, 73, 85, 91, 110, 110, 113, 128, 133, 142, 152, 203, 208, 214, 215, 233, 251, 262, 268, 282, 287, 290, 293, 323, 336], "ζ = 1": [46, 46, 51, 56, 67, 68, 76, 85, 100, 104, 109, 114, 129, 137, 144, 155, 202, 205, 213, 218, 243, 245, 252, 268, 286, 290, 300, 310, 321, 336]}, "(0, ζ, 0)": {"ζ = 0": [0, 0, 0, 59, 65, 65, 76, 84, 110, 111, 112, 115, 124, 124, 129, 158, 205, 211, 214, 219, 221, 249, 261, 269, 271, 287, 288, 288, 322, 336], "ζ = 1/2*": [56, 62, 81, 93, 93, 97, 100, 103, 104, 112, 114, 136, 139, 157, 176, 190, 212, 214, 232, 237, 238, 246, 254, 268, 273, 278, 305, 312, 321, 336], "ζ = 1": [46, 46, 51, 56, 67, 68, 76, 85, 100, 104, 109, 114, 129, 137, 144, 155, 202, 205, 213, 218, 243, 245, 252, 268, 286, 290, 300, 310, 321, 336]}, "(0, 0, ζ)": {"ζ = 0": [0, 0, 0, 59, 65, 65, 76, 84, 110, 111, 112, 115, 124, 124, 129, 158, 205, 211, 214, 219, 221, 249, 261, 269, 271, 287, 288, 288, 322, 336], "ζ = 1/4*": [26, 27, 45, 58, 58, 70, 78, 86, 100, 110, 111, 115, 121, 130, 130, 158, 204, 207, 212, 229, 238, 254, 259, 262, 284, 287, 289, 295, 319, 340], "ζ = 1/2": [45, 46, 46, 50, 64, 75, 78, 87, 98, 100, 110, 116, 117, 132, 132, 159, 204, 204, 212, 236, 249, 254, 259, 265, 286, 289, 290, 313, 316, 340]}}, "density_of_states": {"bin_width_cm-1": 20, "percent_of_modes": [0, 1, 5, 7, 12, 12, 7, 6, 2, 3, 8, 8, 7, 7, 5, 7, 4, 0]}, "mean_frequency_cm-1": 179, "mean_frequency_by_element_cm-1": {"Sr": 106, "Cu": 124, "Zr": 139, "S": 238}, "debye_temperature_of_the_mean_frequency_K": 343, "widest_gap_cm-1": 7, "branch_groups": [{"branches": 29, "range_cm-1": [0, 325], "kinetic_energy_percent": {"S": 48, "Sr": 21, "Cu": 21, "Zr": 10}}, {"branches": 1, "range_cm-1": [332, 341], "kinetic_energy_percent": {"S": 94}}], "zero_point_energy_meV_per_atom": 33.3, "vibrational_free_energy_meV_per_atom": {"50 K": 33, "100 K": 29, "200 K": 10, "298 K": -19, "600 K": -152, "1000 K": -387}, "vibrational_entropy_J_per_K_mol_atoms": {"50 K": 3.7, "100 K": 11.4, "200 K": 24.2, "298 K": 33.1, "600 K": 49.8, "1000 K": 62.4}, "isochoric_heat_capacity_J_per_K_mol_atoms": {"50 K": 7.2, "100 K": 15.0, "200 K": 21.3, "298 K": 23.2, "600 K": 24.5, "1000 K": 24.8}, "isochoric_specific_heat_at_298_K_J_per_g_K": 0.418, "mean_on_site_force_constant_N_per_m": {"Sr": 70, "Cu": 72, "Zr": 129, "S": 116}, "rms_displacement_along_one_axis_at_298_K_Å": {"Sr": 0.114, "Cu": 0.112, "Zr": 0.091, "S": 0.092}, "rms_displacement_along_one_axis_at_0_K_Å": {"Sr": 0.047, "Cu": 0.051, "Zr": 0.041, "S": 0.051}, "rms_displacement_by_axis_at_298_K_Å": {"Sr": {"a": 0.107, "b": 0.087, "c": 0.148}, "Cu": {"a": 0.107, "b": 0.118, "c": 0.102}, "Zr": {"a": 0.097, "b": 0.09, "c": 0.09}, "S": {"a": 0.093, "b": 0.089, "c": 0.094}}}, "structure": {"cell": {"a": 13.078, "b": 3.877, "c": 9.118, "beta": 116.47}, "sites": [["Sr", "4i", 0.1741, 0, 0.7021], ["Cu", "4i", 0.4444, 0, 0.7079], ["Zr", "2a", 0, 0, 0], ["S", "2d", 0, 0.5, 0.5], ["S", "4i", 0.1536, 0, 0.3011], ["S", "4i", 0.385, 0, 0.057]], "relaxed_in": "r²SCAN", "starting_structure": "a calculated one, made by putting other elements into a structure from the Materials Project or the Crystallography Open Database and relaxing it with the learned potential PET-OMat"}, "ground_state": {"method": "r²SCAN", "program": "dft", "energy_above_hull_meV_per_atom": 0, "magnetic_order": "none"}, "notes_on_the_results": {"notes": ["With so small a gap the electrons are smeared by 0.15 eV, as a metal's are, which can put some of them across it.", "The band gap in r²SCAN is too small for Born charges, so the LO–TO splitting is left out near Γ, and the top of each band of modes may be too low. So may the highest frequency, and any gap between the bands may be too wide or not be real.", "The zone's boundary is listed only where a wave doubles the cell. The softest mode there has 48% of its kinetic energy on Sr, 19% on S, 19% on Zr and 13% on Cu. Sr moves furthest."]}, "run_times": {"this_property": ["r²SCAN single point, 90 runs: from 17 s (10 atoms, 336 k-points) to 50 s (20 atoms, 168 k-points) on 16 vCPUs (AMD EPYC), summing to 52 min.", "phonopy, phonon spectrum and thermal properties from given force constants (10 atoms): 2 s on 4 vCPUs (AMD EPYC).", "phonopy, phonon density of states from given force constants (10 atoms): 1 s on 4 vCPUs (AMD EPYC).", "phonopy, phonon dispersion from given force constants (10 atoms): 2 s on 4 vCPUs (AMD EPYC).", "Together these used 14 vCPU-hours."]}}